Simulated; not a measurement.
{"formula": "La2PdPt3Al2", "space_group": "P3m1", "property": "Bader charges", "method": {"name": "r²SCAN, with Bader's analysis of the density", "program": "our DFT code", "known_error": "In our tests on over 100 crystals, our DFT code's and VASP's mean charges of an element differed by 0.01 e in the median, and by about 0.3 e at most, in perchlorates, where our DFT code's match a calculation with all the electrons."}, "notes": ["Sites are numbered by element in the order of the structure's list, and are given only where an element's atoms differ by 0.05 e or more.", "A Bader charge is not an oxidation state: in a salt it's usually smaller, and in an alloy it also counts how the atoms share the space.", "Our own script averages the atoms' charges, and gives any maximum of the density on a bond between two like atoms of a non-metal or metalloid to those atoms.", "Electrons between the atoms, as in an electride, count as an atom's unless the density has a maximum there.", "The values leave out spin–orbit coupling."], "values": {"mean_charges_e": {"La": 1.62, "Pd": -1.17, "Pt": -1.87, "Al": 1.76}, "charges_of_unlike_sites_e": {"Pt1": -1.77, "Pt2": -1.8, "Pt3": -2.02, "Al1": 1.85, "Al2": 1.68}, "mean_basin_volumes_Å3": {"La": 21.6, "Pd": 23.4, "Pt": 27.5, "Al": 8.6}}, "structure": {"cell": {"a": 4.367, "c": 10.074}, "sites": [["La", "1a", 0, 0, 0], ["La", "1b", "1/3", "2/3", 0.4954], ["Pd", "1a", 0, 0, 0.6808], ["Pt", "1a", 0, 0, 0.3188], ["Pt", "1b", "1/3", "2/3", 0.1844], ["Pt", "1b", "1/3", "2/3", 0.8074], ["Al", "1c", "2/3", "1/3", 0.2486], ["Al", "1c", "2/3", "1/3", 0.755]], "relaxed_in": "r²SCAN", "starting_structure": "a calculated one from the Open Quantum Materials Database"}, "ground_state": {"method": "r²SCAN", "program": "our DFT code", "energy_above_hull_meV_per_atom": 52, "magnetic_order": "none"}, "run_times": {"this_property": ["Our DFT code, r²SCAN single point with Bader charges (8 atoms, 605 k-points): 30 s on 4 vCPUs (AMD EPYC)."]}}